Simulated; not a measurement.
{"material": "OsB₂ on AlN(10-10)", "family": "contacts to nitride semiconductors", "design": {"semiconductor": "AlN", "face": "(10-10)", "contact": "OsB2"}, "name": "OsB₂ on AlN(10-10)", "semiconductor": "AlN", "semiconductor_face": "(10-10)", "contact": "OsB2", "contact_structure": "relaxed from COD 1510804", "contact_space_group": "Pmmn", "spin": "none, so any magnetic order is left out", "terminating_element": null, "segregated_element": null, "method": "Periodic cells of alternating semiconductor and contact, each with two interfaces and its own orientation of the contact, which takes the strain. The learned potential PET-MAD chose each cell's endings and arrangement. Our DFT code then relaxed all but the semiconductor's middle in r²SCAN (PAW, 480 eV). A barrier joins r²SCAN's Fermi level to the bulk's HSE06 band edges through the electrostatic potential in that middle, with spin–orbit coupling in the valence edge. It and the interface energy are means of the cell's two interfaces. The interface energy is against the bulk semiconductor and the strained contact, whose strain energy is the learned potential's, at the chemical potentials given, which are in the middle of any range that is left free, and against the pure element for any added atoms. That with no reservoir has each cell at the potentials that favour it least, of those that the two crystals allow. A relaxation has settled once its forces are under 0.12 eV/Å and the next step promises under 0.03 eV, or once they are under 0.35 eV/Å and two steps have gained under 0.03 eV.", "check_against_measurements": {"summary": "This method failed its comparison with measurements on such contacts. Against published electron barriers of 13 contacts on GaN and AlN, it was 1.16 eV off (root mean square), though studies of n-type and p-type layers differ by more than that among themselves. Within one study, the difference between two contacts was 1.00 eV off, which is worse than the 0.42 eV of predicting none. AlGaN₂, BN, most compounds and interface energies are unchecked. That comparison came before the search was made to favour stoichiometric faces, and a rerun of most of its cases was still worse than predicting none. The calculated gaps of GaN and AlN are 3.15 and 5.61 eV, against a measured 3.43 (Liu et al., MRS Proceedings) and 6.02 (Physical Review B 82, 075208, 2010). So these values are this method's, and aren't known to be a real contact's.", "properties": {}}, "notes": ["with one cell, the barrier is that of the arrangement found, and another search could give a different one", "every interface is clean and at 0 K; the search lets the outer 3 to 4 Å of each crystal mix, which for a reactive metal can take up most or all of the contact, as that may be only 11 Å thick", "the search is short and can miss the lowest arrangement, and the barriers have no image lowering or band bending", "the k-mesh is shifted to leave out the zone's centre, so states at a band's very edge aren't sampled; a negative barrier means that the Fermi level lies in the band, and its size is rough", "VASP supplied the band edges' small steps from the k-mesh to the true extrema, and the spin–orbit shift", "in choosing the cells, any more or less N than a stoichiometric face has was priced at whichever end of the semiconductor's range of chemical potentials favours it least"], "electron_barrier_eV": 2.0, "hole_barrier_eV": 3.61, "hse06_band_gap_eV": 5.61, "interface_energy_J_per_m2": 2.64, "interface_energy_with_no_reservoir_J_per_m2": 2.79, "values_are": "means over the cells", "cells_without_a_result": 0, "barrier_standard_error_eV": 0.47, "barrier_standard_error_is": "from the difference between a cell's two interfaces", "chemical_potentials_against_the_elements_eV": {"Al": -1.63, "N": -1.63, "Os": -0.35, "B": -0.17}, "cells": [{"contact_face": "(101)", "contact_strains_percent": [-0.3, -0.5], "area_angstrom2": 46.3, "formula": "Al54B45N54Os20", "electron_barrier_eV": 2.0, "hole_barrier_eV": 3.61, "interface_energy_J_per_m2": 2.64, "rough_electron_barriers_at_the_semiconductors_upper_and_lower_faces_from_the_field_in_its_middle_eV": [2.48, 1.53], "k_mesh": [6, 4, 1], "largest_force_eV_per_angstrom": 0.262, "relaxation_settled": true, "thickest_mixed_layer_angstrom": 0.0, "contact_atoms": 65, "contact_atoms_over_3.6_angstrom_from_the_semiconductors": 44, "structure_from_the_learned_potential": {"lattice_angstrom": [[0.0, 4.974, 0.0], [-9.318, 0.0, 0.0], [-3.543, 2.359, 37.705]], "species": ["B", "B", "B", "B", "B", "B", "B", "B", "Os", "Os", "Os", "Os", "B", "B", "B", "B", "B", "B", "B", "Al", "Al", "N", "N", "Al", "N", "N", "N", "N", "Al", "Al", "Al", "Al", "N", "N", "Al", "N", "Al", "N", "N", "N", "Al", "Al", "Al", "Al", "N", "Al", "N", "Al", "N", "Al", "N", "Al", "N", "Al", "N", "Al", "N", "Al", "N", "Al", "N", "Al", "N", "Al", "N", "Al", "N", "Al", "N", "Al", "N", "Al", "N", "Al", "N", "Al", "N", "Al", "N", "Al", "N", "Al", "N", "Al", "N", "Al", "N", "Al", "N", "Al", "N", "Al", "N", "Al", "N", "Al", "N", "Al", "N", "Al", "N", "Al", "N", "Al", "Al", "Al", "N", "N", "N", "N", "N", "Al", "N", "Al", "Al", "Al", "Al", "N", "Al", "N", "N", "N", "N", "N", "Al", "Al", "Al", "B", "B", "B", "B", "B", "B", "Os", "Os", "Os", "Os", "B", "B", "B", "B", "B", "B", "B", "B", "Os", "Os", "Os", "Os", "B", "B", "B", "B", "B", "B", "B", "B", "Os", "Os", "Os", "Os", "B", "B", "B", "B", "B", "B", "B", "B", "Os", "Os", "Os", "Os"], "cartesian_positions_angstrom": [[-0.978, 1.114, -15.647], [-5.632, 1.133, -15.584], [-8.44, 1.072, -15.597], [-3.814, 1.133, -15.574], [-3.295, 4.324, -15.064], [-1.469, 4.332, -15.083], [-6.168, 4.319, -15.037], [-7.996, 4.322, -15.034], [-0.085, 2.776, -14.46], [-4.711, 2.79, -14.254], [-6.978, 1.015, -13.894], [-2.415, 0.949, -13.882], [-0.719, 4.567, -13.471], [-3.899, 4.537, -13.379], [-5.557, 4.547, -13.369], [-9.22, 0.989, -13.048], [-3.281, 2.509, -12.624], [-6.126, 2.513, -12.6], [-9.298, 2.529, -12.411], [-3.091, 0.053, -11.336], [-6.239, 0.064, -11.326], [-3.107, 3.062, -11.282], [-6.224, 3.063, -11.253], [-9.315, 0.068, -11.171], [-9.304, 3.128, -11.118], [-4.66, 0.593, -10.389], [-1.586, 0.582, -10.313], [-7.736, 0.578, -10.293], [-4.663, 2.477, -10.304], [-1.574, 2.466, -10.282], [-7.742, 2.462, -10.259], [-4.66, 4.986, -8.541], [-4.659, 3.084, -8.557], [-1.565, 3.077, -8.534], [-1.567, 4.975, -8.497], [-7.755, 3.076, -8.516], [-7.753, 4.971, -8.486], [-3.12, 0.597, -7.636], [-0.004, 0.592, -7.632], [-6.198, 0.597, -7.632], [-3.114, 2.492, -7.613], [-0.003, 2.489, -7.611], [-6.203, 2.491, -7.607], [-6.207, 0.014, -5.816], [-6.209, 3.089, -5.839], [-3.109, 0.014, -5.819], [-3.108, 3.089, -5.842], [-0.001, 0.012, -5.815], [-0.001, 3.088, -5.841], [-7.765, 2.501, -4.931], [-7.765, 0.602, -4.931], [-4.659, 2.501, -4.931], [-4.659, 0.602, -4.931], [-1.553, 2.501, -4.931], [-1.553, 0.602, -4.931], [-4.659, 0.014, -3.138], [-4.659, 3.089, -3.138], [-1.553, 0.014, -3.138], [-1.553, 3.089, -3.138], [-7.765, 0.014, -3.138], [-7.765, 3.089, -3.138], [-6.212, 2.501, -2.242], [-6.212, 0.602, -2.242], [-3.106, 2.501, -2.242], [-3.106, 0.602, -2.242], [0.0, 2.501, -2.242], [0.0, 0.602, -2.242], [-3.106, 0.014, -0.448], [-3.106, 3.089, -0.448], [0.0, 0.014, -0.448], [0.0, 3.089, -0.448], [-6.212, 0.014, -0.448], [-6.212, 3.089, -0.448], [-4.659, 2.501, 0.448], [-4.659, 0.602, 0.448], [-1.553, 2.501, 0.448], [-1.553, 0.602, 0.448], [-7.765, 2.501, 0.448], [-7.765, 0.602, 0.448], [-1.553, 0.014, 2.242], [-1.553, 3.089, 2.242], [-7.765, 0.014, 2.242], [-7.765, 3.089, 2.242], [-4.659, 0.014, 2.242], [-4.659, 3.089, 2.242], [-3.106, 2.501, 3.138], [-3.106, 0.602, 3.138], [0.0, 2.501, 3.138], [0.0, 0.602, 3.138], [-6.212, 2.501, 3.138], [-6.212, 0.602, 3.138], [0.0, 0.014, 4.931], [0.0, 3.089, 4.931], [-6.212, 0.014, 4.931], [-6.212, 3.089, 4.931], [-3.106, 0.014, 4.931], [-3.106, 3.089, 4.931], [-1.548, 2.502, 5.822], [-1.55, 0.604, 5.832], [-7.767, 2.504, 5.834], [-7.768, 0.602, 5.84], [-4.662, 2.5, 5.818], [-4.658, 0.604, 5.823], [-4.658, 4.98, 7.592], [-1.54, 4.983, 7.606], [-7.771, 4.985, 7.618], [-4.668, 3.085, 7.627], [-1.537, 3.088, 7.632], [-7.774, 3.085, 7.66], [-3.098, 0.602, 8.486], [-6.206, 0.595, 8.496], [-3.102, 2.494, 8.482], [-0.005, 0.597, 8.554], [-6.214, 2.49, 8.532], [-0.006, 2.5, 8.561], [-3.099, 4.968, 10.234], [-6.196, 4.95, 10.242], [-3.106, 3.091, 10.275], [-9.305, 4.974, 10.321], [-6.213, 3.077, 10.38], [-0.025, 3.088, 10.42], [-4.65, 0.637, 11.078], [-7.712, 0.613, 11.11], [-1.569, 0.629, 11.207], [-4.618, 2.528, 11.231], [-1.626, 2.558, 11.311], [-7.774, 2.511, 11.328], [-4.558, 0.261, 12.494], [-1.751, 5.022, 12.518], [-7.613, 0.306, 12.544], [-4.563, 3.65, 13.164], [-2.368, 3.585, 13.197], [-7.442, 3.702, 13.241], [-3.591, 1.924, 13.879], [-8.183, 1.876, 13.956], [-5.906, 0.092, 14.238], [-1.29, 0.134, 14.507], [-9.193, 3.556, 14.966], [-4.542, 3.518, 14.966], [-2.631, 3.524, 15.008], [-7.322, 3.54, 15.001], [-0.328, 1.831, 15.504], [-5.021, 1.741, 15.485], [-6.84, 1.736, 15.513], [-2.179, 1.78, 15.553], [-3.602, 0.245, 16.208], [-8.284, 0.236, 16.25], [-1.267, 3.353, 16.735], [-5.928, 3.369, 16.652], [-9.18, 1.851, 17.379], [-4.527, 1.842, 17.353], [-2.688, 1.841, 17.377], [-7.342, 1.846, 17.362], [-0.356, 0.096, 17.916], [-5.02, 0.096, 17.886], [-2.197, 0.099, 17.902], [-6.858, 0.088, 17.909], [-3.606, 3.551, 18.576], [-8.267, 3.539, 18.618], [-1.278, 1.69, 19.06], [-5.933, 1.701, 19.028], [-9.184, 0.176, 19.757], [-4.526, 0.176, 19.726], [-2.69, 0.171, 19.74], [-7.346, 0.179, 19.745], [-0.358, 3.4, 20.289], [-5.019, 3.396, 20.248], [-2.198, 3.393, 20.261], [-6.859, 3.398, 20.285], [-3.597, 1.882, 20.922], [-8.271, 1.876, 20.98], [-1.303, 0.019, 21.416], [-5.922, 0.026, 21.401]]}, "structure_relaxed_in_r2scan": {"lattice_angstrom": [[0.0, 4.974, 0.0], [-9.318, 0.0, 0.0], [-3.463, 2.424, 37.647]], "species": ["B", "B", "B", "B", "B", "B", "B", "B", "Os", "Os", "Os", "Os", "B", "B", "B", "B", "B", "B", "B", "Al", "Al", "N", "N", "Al", "N", "N", "N", "N", "Al", "Al", "Al", "Al", "N", "N", "Al", "N", "Al", "N", "N", "N", "Al", "Al", "Al", "Al", "N", "Al", "N", "Al", "N", "Al", "N", "Al", "N", "Al", "N", "Al", "N", "Al", "N", "Al", "N", "Al", "N", "Al", "N", "Al", "N", "Al", "N", "Al", "N", "Al", "N", "Al", "N", "Al", "N", "Al", "N", "Al", "N", "Al", "N", "Al", "N", "Al", "N", "Al", "N", "Al", "N", "Al", "N", "Al", "N", "Al", "N", "Al", "N", "Al", "N", "Al", "N", "Al", "Al", "Al", "N", "N", "N", "N", "N", "Al", "N", "Al", "Al", "Al", "Al", "N", "Al", "N", "N", "N", "N", "N", "Al", "Al", "Al", "B", "B", "B", "B", "B", "B", "Os", "Os", "Os", "Os", "B", "B", "B", "B", "B", "B", "B", "B", "Os", "Os", "Os", "Os", "B", "B", "B", "B", "B", "B", "B", "B", "Os", "Os", "Os", "Os", "B", "B", "B", "B", "B", "B", "B", "B", "Os", "Os", "Os", "Os"], "cartesian_positions_angstrom": [[-1.003, 1.062, -15.624], [-5.664, 1.1, -15.558], [-8.461, 1.025, -15.559], [-3.84, 1.092, -15.558], [-3.319, 4.289, -15.058], [-1.509, 4.283, -15.09], [-6.202, 4.287, -15.019], [-8.007, 4.286, -14.996], [-0.101, 2.749, -14.466], [-4.736, 2.769, -14.214], [-6.982, 0.98, -13.878], [-2.45, 0.907, -13.884], [-0.675, 4.569, -13.545], [-3.918, 4.508, -13.365], [-5.595, 4.516, -13.345], [-9.299, 1.014, -13.053], [-3.298, 2.475, -12.619], [-6.128, 2.502, -12.585], [-9.295, 2.519, -12.429], [-3.094, 0.077, -11.345], [-6.229, 0.073, -11.321], [-3.107, 3.066, -11.272], [-6.218, 3.067, -11.221], [-9.298, 0.09, -11.198], [-9.292, 3.147, -11.122], [-4.655, 0.62, -10.363], [-1.574, 0.595, -10.305], [-7.734, 0.598, -10.275], [-4.656, 2.496, -10.315], [-1.563, 2.478, -10.31], [-7.742, 2.475, -10.271], [-4.656, 5.0, -8.555], [-4.655, 3.097, -8.544], [-1.561, 3.085, -8.532], [-1.562, 4.984, -8.519], [-7.754, 3.087, -8.504], [-7.752, 4.982, -8.499], [-3.114, 0.603, -7.629], [-0.003, 0.597, -7.624], [-6.196, 0.603, -7.623], [-3.108, 2.5, -7.624], [-0.003, 2.496, -7.621], [-6.201, 2.499, -7.616], [-6.207, 0.016, -5.825], [-6.209, 3.09, -5.832], [-3.109, 0.016, -5.829], [-3.107, 3.089, -5.837], [-0.001, 0.014, -5.824], [-0.002, 3.089, -5.835], [-7.765, 2.501, -4.931], [-7.765, 0.602, -4.931], [-4.659, 2.501, -4.931], [-4.659, 0.602, -4.931], [-1.553, 2.501, -4.931], [-1.553, 0.602, -4.931], [-4.659, 0.014, -3.138], [-4.659, 3.089, -3.138], [-1.553, 0.014, -3.138], [-1.553, 3.089, -3.138], [-7.765, 0.014, -3.138], [-7.765, 3.089, -3.138], [-6.212, 2.501, -2.242], [-6.212, 0.602, -2.242], [-3.106, 2.501, -2.242], [-3.106, 0.602, -2.242], [0.0, 2.501, -2.242], [0.0, 0.602, -2.242], [-3.106, 0.014, -0.448], [-3.106, 3.089, -0.448], [0.0, 0.014, -0.448], [0.0, 3.089, -0.448], [-6.212, 0.014, -0.448], [-6.212, 3.089, -0.448], [-4.659, 2.501, 0.448], [-4.659, 0.602, 0.448], [-1.553, 2.501, 0.448], [-1.553, 0.602, 0.448], [-7.765, 2.501, 0.448], [-7.765, 0.602, 0.448], [-1.553, 0.014, 2.242], [-1.553, 3.089, 2.242], [-7.765, 0.014, 2.242], [-7.765, 3.089, 2.242], [-4.659, 0.014, 2.242], [-4.659, 3.089, 2.242], [-3.106, 2.501, 3.138], [-3.106, 0.602, 3.138], [0.0, 2.501, 3.138], [0.0, 0.602, 3.138], [-6.212, 2.501, 3.138], [-6.212, 0.602, 3.138], [0.0, 0.014, 4.931], [0.0, 3.089, 4.931], [-6.212, 0.014, 4.931], [-6.212, 3.089, 4.931], [-3.106, 0.014, 4.931], [-3.106, 3.089, 4.931], [-1.55, 2.5, 5.831], [-1.551, 0.602, 5.82], [-7.768, 2.502, 5.848], [-7.768, 0.6, 5.833], [-4.664, 2.499, 5.829], [-4.66, 0.602, 5.814], [-4.667, 4.98, 7.599], [-1.551, 4.983, 7.608], [-7.778, 4.985, 7.628], [-4.681, 3.083, 7.622], [-1.55, 3.087, 7.624], [-7.781, 3.083, 7.658], [-3.109, 0.601, 8.473], [-6.212, 0.594, 8.493], [-3.115, 2.494, 8.498], [-0.017, 0.601, 8.531], [-6.223, 2.49, 8.559], [-0.02, 2.502, 8.574], [-3.119, 4.962, 10.237], [-6.207, 4.948, 10.259], [-3.126, 3.092, 10.264], [-9.329, 4.972, 10.313], [-6.229, 3.078, 10.382], [-0.049, 3.095, 10.397], [-4.664, 0.63, 11.082], [-7.74, 0.621, 11.076], [-1.586, 0.631, 11.168], [-4.624, 2.515, 11.254], [-1.645, 2.552, 11.321], [-7.811, 2.512, 11.341], [-4.524, 0.245, 12.505], [-1.757, 5.064, 12.511], [-7.676, 0.292, 12.517], [-4.484, 3.677, 13.166], [-2.298, 3.592, 13.18], [-7.525, 3.76, 13.251], [-3.559, 1.924, 13.868], [-8.169, 1.872, 13.92], [-5.865, 0.134, 14.288], [-1.246, 0.184, 14.482], [-9.169, 3.585, 14.907], [-4.511, 3.525, 14.959], [-2.561, 3.544, 14.975], [-7.258, 3.53, 14.974], [-0.301, 1.871, 15.482], [-4.982, 1.776, 15.473], [-6.8, 1.779, 15.48], [-2.134, 1.827, 15.534], [-3.553, 0.278, 16.181], [-8.231, 0.256, 16.217], [-1.227, 3.374, 16.744], [-5.878, 3.379, 16.668], [-9.128, 1.873, 17.348], [-4.482, 1.852, 17.332], [-2.643, 1.861, 17.348], [-7.298, 1.855, 17.35], [-0.308, 0.132, 17.886], [-4.98, 0.118, 17.865], [-2.141, 0.129, 17.876], [-6.807, 0.12, 17.878], [-3.548, 3.58, 18.529], [-8.221, 3.564, 18.576], [-1.234, 1.71, 19.045], [-5.882, 1.711, 19.028], [-9.126, 0.203, 19.722], [-4.473, 0.187, 19.688], [-2.639, 0.186, 19.697], [-7.306, 0.193, 19.717], [-0.315, 3.442, 20.248], [-4.975, 3.424, 20.214], [-2.132, 3.422, 20.237], [-6.798, 3.429, 20.24], [-3.541, 1.913, 20.851], [-8.225, 1.92, 20.926], [-1.248, 0.061, 21.377], [-5.878, 0.047, 21.371]]}}], "notes_on_the_results": {"notes": ["the search could add or remove atoms at the chemical potentials given, as if from a reservoir, and the interface energy includes what that gained; had the two crystals been their only source, with pure elements left over, the same cells would give 2.79 J/m², or less if those elements reacted in turn"]}, "run_times": ["structure search with the learned potential PET-MAD, 2 runs (173 to 182 atoms): 679 to 690 s each on 16 vCPUs (AMD EPYC, Intel Xeon).", "r²SCAN relaxation in our DFT code (173 atoms): 581 s on 16 vCPUs (Intel Xeon).", "r²SCAN single point in our DFT code (173 atoms): 1,058 s on 16 vCPUs (Intel Xeon)."]}